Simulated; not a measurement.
{"series": "Capture at the levels of Mg_Hf–Cu_i in monoclinic HfO₂", "what_changes": "the charge", "about": "These values are gathered from the members' own records, and the series may have further members that aren't given here. A pair of members is compared in the methods that have both. The methods disagree on it if two put it in opposite orders, each by more than any stated margin, and it's otherwise too close to tell if one is within that margin. Signs are counted likewise. A percentage is null where the mean size is within the margin. Agreement between methods doesn't show that they're right.", "quantities": [{"quantity": "the level above the valence band, in eV", "methods_and_checks": ["DFT, in supercells of 120 to 224 sites, with the screened hybrid HSE06, r²SCAN with 1/ε∞ of exact exchange (DD-r²SCAN), the middle-range hybrid HISS and plain r²SCAN. Each has its own band edges and its own curves, along the line between the two charges' minima. A small v is a vacancy. HSE06's levels passed their lab check, missing 55 measured ones, mostly in Si, Ge and GaN, by 0.13 eV on average (10% of the gap), while HISS's and r²SCAN's failed it. HSE06's differences within a host missed by 0.14 eV, nearly their own mean size, its only three in oxides were about 0.4 eV too shallow, and no gate oxide or silicon nitride was checked."], "members": [{"member": "(+2/+1)", "note": "Its own record has further notes.", "DD-r²SCAN": 0.73, "HISS": 0.77}, {"member": "(+1/0)", "HSE06": 1.14, "DD-r²SCAN": 1.44, "r²SCAN": 0.83}, {"member": "(0/-1)", "HSE06": 3.19, "DD-r²SCAN": 3.8, "HISS": 3.76, "r²SCAN": 2.44}, {"member": "(-1/-2)", "note": "-2 is never the stable charge. Its own record has further notes. It's outside the gap in r²SCAN.", "HSE06": 5.61, "DD-r²SCAN": 6.14, "HISS": 6.4, "r²SCAN": 4.7}, {"member": "(-2/-3)", "note": "-2 is never the stable charge.", "HSE06": 5.1, "DD-r²SCAN": 5.63, "HISS": 5.85, "r²SCAN": 4.25}]}, {"quantity": "the mean of the two charges' relaxation energies, in eV", "methods_and_checks": ["DFT, in supercells of 120 to 224 sites, with the screened hybrid HSE06, r²SCAN with 1/ε∞ of exact exchange (DD-r²SCAN), the middle-range hybrid HISS and plain r²SCAN. Each has its own band edges and its own curves, along the line between the two charges' minima. A small v is a vacancy. These missed their lab check: 20 in HSE06, mostly in GaN, were too large by 0.17 eV on average (53% of their mean), as an offset and not a factor, though changes within a host were good to 28%."], "members": [{"member": "(+2/+1)", "note": "Its own record has further notes. HSE06's, DD-r²SCAN's and HISS's rest on an extended curve.", "HSE06": 1.21, "DD-r²SCAN": 1.3, "HISS": 1.48}, {"member": "(+1/0)", "HSE06": 1.11, "DD-r²SCAN": 1.16, "HISS": 1.24, "r²SCAN": 0.93}, {"member": "(0/-1)", "DD-r²SCAN": 1.47, "HISS": 1.55, "r²SCAN": 1.27}, {"member": "(-1/-2)", "note": "-2 is never the stable charge. Its own record has further notes. HSE06's, DD-r²SCAN's, HISS's and r²SCAN's rest on an extended curve."}, {"member": "(-2/-3)", "note": "-2 is never the stable charge.", "HSE06": 0.96, "HISS": 1.04, "r²SCAN": 0.88}]}, {"quantity": "the classical barrier to capturing an electron, in eV, where the level is in the gap and the curves give one under 2.5", "methods_and_checks": ["DFT, in supercells of 120 to 224 sites, with the screened hybrid HSE06, r²SCAN with 1/ε∞ of exact exchange (DD-r²SCAN), the middle-range hybrid HISS and plain r²SCAN. Each has its own band edges and its own curves, along the line between the two charges' minima. A small v is a vacancy. These missed their lab check: half of 16 in HSE06 were 0.12 to 2.3 eV where the measured activation energy is under 0.09, so a high one doesn't show that the real capture is slow."], "members": [{"member": "(+2/+1)", "note": "Its own record has further notes. HSE06's is over 2.5."}, {"member": "(+1/0)"}, {"member": "(0/-1)"}, {"member": "(-1/-2)", "note": "-2 is never the stable charge. Its own record has further notes. HSE06's and DD-r²SCAN's rest on an extended curve."}, {"member": "(-2/-3)", "note": "-2 is never the stable charge.", "HSE06": 0.03, "DD-r²SCAN": 0.0, "HISS": 0.02, "r²SCAN": 0.08}]}, {"quantity": "the classical barrier to capturing a hole, in eV, where the level is in the gap and the curves give one under 2.5", "methods_and_checks": ["DFT, in supercells of 120 to 224 sites, with the screened hybrid HSE06, r²SCAN with 1/ε∞ of exact exchange (DD-r²SCAN), the middle-range hybrid HISS and plain r²SCAN. Each has its own band edges and its own curves, along the line between the two charges' minima. A small v is a vacancy. These missed their lab check: half of 16 in HSE06 were 0.12 to 2.3 eV where the measured activation energy is under 0.09, so a high one doesn't show that the real capture is slow."], "members": [{"member": "(+2/+1)", "note": "Its own record has further notes. HSE06's, DD-r²SCAN's and HISS's rest on an extended curve.", "DD-r²SCAN": 0.05, "HISS": 0.08}, {"member": "(+1/0)", "HSE06": 0.0, "DD-r²SCAN": 0.03, "HISS": 0.01, "r²SCAN": 0.0}, {"member": "(0/-1)", "note": "HSE06's, DD-r²SCAN's, HISS's and r²SCAN's rest on an extended curve."}, {"member": "(-1/-2)", "note": "-2 is never the stable charge. Its own record has further notes. HSE06's is over 2.5."}, {"member": "(-2/-3)", "note": "-2 is never the stable charge. HSE06's is over 2.5."}]}]}